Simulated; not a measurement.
{"formula": "ZrAuIn", "space_group": "F-43m", "property": "piezoelectric response", "method": {"name": "r²SCAN, from the Berry phases and stresses of strained cells, the Born charges and the vibrations at Γ, at 0 K", "program": "dft", "known_error": "In our tests of r²SCAN on three crystals like wurtzite, d₃₃ was 2 to 20% from the measured one, and a soft crystal's coefficients, or those whose electrons' and atoms' parts largely cancel, can be much further off."}, "notes": ["The coefficients are the independent ones of one domain, in Voigt's notation, with x along a and y in the plane of a and b. e is for a held strain, and d for a free crystal. Both change sign in the inverted crystal.", "The values leave out spin–orbit coupling.", "The remaining notes are on the crystal's structure and ground state.", "In an intermetallic compound, boride, carbide or silicide of a transition metal, the gap in r²SCAN can be too wide as well as too narrow.", "With spin–orbit coupling a gap in r²SCAN is usually too narrow, so it needn't be nearer the real one than the gap without."], "values": {"largest_longitudinal_e_C_per_m2": 0.29, "largest_longitudinal_d_pC_per_N": 2.2, "largest_shear_d_pC_per_N": 3.9, "size_of_hydrostatic_d_pC_per_N": 0.0, "largest_longitudinal_g_mV_m_per_N": 10.7, "largest_thickness_coupling_k2_percent": 0.2, "largest_shear_thickness_coupling_k2_percent": 0.5, "largest_clamped_film_e31f_C_per_m2": 0.26, "largest_harvesting_figure_GPa": 0.33, "e_C_per_m2": {"e14": 0.25}, "d_pC_per_N": {"d14": 3.9}, "elastic_constants_GPa": {"C11": 179, "C12": 89.1, "C44": 64.7}}, "structure": {"cell": {"a": 6.467}, "sites": [["Zr", "4a", 0, 0, 0], ["Au", "4c", 0.25, 0.25, 0.25], ["In", "4b", 0.5, 0.5, 0.5]], "relaxed_in": "r²SCAN", "starting_structure": "a calculated one from the Materials Project"}, "ground_state": {"method": "r²SCAN", "program": "dft", "energy_above_hull_meV_per_atom": 0, "magnetic_order": "none"}, "notes_on_the_results": {"notes": ["The longitudinal e is largest in size along [111], at +0.29 C/m². Of that, +0.02 comes from the electrons with the atoms held, and +0.27 from the atoms' shifts, to which the vibration at 175 cm⁻¹ (75% Zr and 24% Au, by kinetic energy) gives +0.52.", "A plate's most nearly longitudinal thickness vibration has a coupling k² of up to 0.2%, with the plate's normal along [111]. Along it, the static permittivity with the cell held is 23.6, and the stiffness against stretching is 205 GPa. A shear thickness vibration's k² is up to 0.5%, with the normal along [110]. Its motion is along (x, y, z) = (0.00, 0.00, 1.00), with an e of 0.25 C/m² in size and a stiffness at zero field of 64.7 GPa. The static permittivity along that normal is 23.6.", "In a film that its substrate holds in the plane, the transverse coefficient e₃₁,f, which is the charge on its faces for a stretch in the plane, is up to 0.26 C/m² in size, with the film's normal along (x, y, z) = (0.51, 0.51, 0.70). With that normal, e₃₁,f is −0.26 C/m² for a stretch along (x, y, z) = (0.71, −0.71, 0.00), against −0.20 for one across that. Of the −0.26, −0.02 comes from the electrons with the atoms held, and −0.24 from the atoms' shifts, to which the vibration at 175 cm⁻¹ (75% Zr and 24% Au, by kinetic energy) gives −0.47. The harvesting figure e₃₁,f²/ε is up to 0.33 GPa, with the normal along (x, y, z) = (0.51, 0.51, 0.69), where the film's relative permittivity is 23.7.", "In size, the largest longitudinal d is 2.2 pC/N, along [111]. The largest voltage coefficient g of a plate with electrodes on its faces, which is d over the free crystal's permittivity, both along its normal, is 10.7 mV m/N, along [111]. The largest shear coefficient of any cut is 3.9 pC/N in size, with the field along [001], and the shear in the plane normal to the field. The crystal isn't polar, so an equal pressure on all sides gives no polarisation."]}, "run_times": {"this_property": ["r²SCAN DFPT Γ-point phonons, permittivity and Born charges with their ground state (3 atoms, 8×8×8 k-mesh, further k-points of its own for the field's response): 15 s on 4 vCPUs (Intel Xeon 6975P-C).", "r²SCAN single point with Berry-phase polarisation, 3 runs (3 atoms, 10×10×10 k-mesh): 17 to 46 s each on 4 vCPUs (Intel Xeon), summing to 89 s.", "Together these used 6.9 vCPU-minutes."]}}